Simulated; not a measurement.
{"formula": "Ta2C", "space_group": "P-3m1", "property": "relaxed structure and ground state", "method": {"name": "PBE+D3", "program": "dft", "in_general": "The crystal is relaxed with density functional theory in a plane-wave PAW code, using PBE+D3, with spin. That is PBE, a GGA functional, with the D3(BJ) correction for dispersion forces. DFT starts from a learned potential's guess (PET-MAD or PET-OMat) where that lies near the starting structure, and from the starting structure too where the guess goes far. A few collinear magnetic orders are tried wherever a moment survives, and the relaxation keeps the starting symmetry unless such an order lowers it. All this is at 0 K, for perfectly ordered crystals, without zero-point energy, spin–orbit coupling or a Hubbard U."}, "values": {"volume_Å3_per_atom": 13.64, "density_g_per_cm3": 15.18, "formation_energy_eV_per_atom": -0.639, "band_gap_eV": 0.0, "magnetic_order": "none"}, "structure": {"cell": {"a": 3.097, "c": 4.924}, "sites": [["Ta", "2d", "1/3", "2/3", 0.254], ["C", "1a", 0, 0, 0]], "relaxed_in": "PBE+D3", "starting_structure": "a measured one from the Crystallography Open Database", "before_relaxation": {"space_group": "P-3m1", "cell": {"a": 3.106, "c": 4.946}, "sites": [["Ta", "2d", "1/3", "2/3", 0.252], ["C", "1a", 0, 0, 0]]}}, "measured": ["Measured at an unlisted temperature: a = 3.106 Å and c = 4.946 Å (Zeitschrift für Kristallographie - New Crystal Structures 216, 329, 2001; COD 8101059). The relaxed volume is 1.0% smaller. In the measured cell, the relaxed fractional coordinates put every atom within 0.01 Å of its measured place."], "notes_on_the_results": {"notes": ["Relaxed Ta₂C: space group P-3m1, 3 atoms in the primitive cell, 13.64 Å³ per atom, 15.18 g/cm³", "Neighbours: Ta has 3 C at 2.18 Å and 12 Ta (3 at 3.01, 3 at 3.07 and 6 at 3.10 Å). C has 6 Ta at 2.18 Å [CTa₆ octahedron].", "Formation energy: −0.639 eV per atom, from bcc Ta (space group Im-3m) and graphite (space group P6_3/mmc).", "Magnetism: no moments. No lower state came from starting with parallel spins.", "Band gap (PBE+D3): none, so it is a metal. Its electrons could fill whole bands, but these overlap the next by at least 0.79 eV. The density of states at the Fermi level, averaged over about 0.1 eV, is 0.22 per eV per atom."]}, "run_times": {"this_calculation": ["PBE+D3 single point, 4 runs (3 atoms): from 3 s (288 k-points, spin-polarised) to 6 s (847 k-points, spin-polarised, light settings) on 4 vCPUs (Intel Xeon), summing to 18 s.", "PBE+D3 relaxation (3 atoms, 1,125 k-points, 6 steps): 5 s on 4 vCPUs (Intel Xeon).", "PBE+D3 relaxation (3 atoms, 6,174 k-points, 5 steps): 6 s on 16 vCPUs (AMD EPYC).", "PBE+D3 single point with band energies (3 atoms, 1,352 k-points, bands at 540 k-points): 11 s on 4 vCPUs (Intel Xeon).", "s-dftd3, D3 dispersion energies at several volumes (3 atoms): 1 s on 4 vCPUs (Intel Xeon).", "Together these used 3.9 vCPU-minutes."]}}